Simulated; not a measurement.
{"formula": "CeVOTe2", "space_group": "C2/m", "property": "magnetic moments under pressure", "method": {"name": "r²SCAN, from cells of slightly less and more volume with the shape and atoms relaxed, at 0 K", "program": "dft", "known_error": "In our tests of r²SCAN on three strongly magnetic metals, the net moment's fall with pressure was within 12% of the measured one in two of them, but three times too small in YFe₂, and in 29 crystals whose d ln m/d ln V was 1 or more, another meta-GGA found no magnetic order in half, and typically differed by a factor of two in the rest."}, "notes": ["The values leave out spin–orbit coupling.", "The remaining notes are on the crystal's structure and ground state.", "r²SCAN leaves the 4f electron of trivalent Ce at the Fermi level, which can make an insulator a metal. A partly filled 4f shell has several states in r²SCAN, and a calculation can end in one that is up to 0.1 eV per atom above the lowest.", "r²SCAN can give a metal moments that are too large, or that the real one lacks, and can choose the wrong order."], "structure": {"cell": {"a": 12.066, "b": 4.053, "c": 9.271, "beta": 93.82}, "sites": [["Ce", "4i", 0.2175, 0, 0.3373], ["V", "2a", 0, 0, 0], ["V", "2d", 0, 0.5, 0.5], ["O", "4i", 0.3308, 0, 0.55], ["Te", "4i", 0.0588, 0, 0.7058], ["Te", "4i", 0.3552, 0, 0.9373]], "relaxed_in": "r²SCAN", "starting_structure": "a calculated one, made by putting other elements into a structure from the Materials Project or the Crystallography Open Database and relaxing it with the learned potential PET-OMat"}, "values": {"log_moment_slope_with_log_volume": 0.42, "hydrostatic_bulk_modulus_GPa": 61.2}, "ground_state": {"method": "r²SCAN", "program": "dft", "energy_above_hull_meV_per_atom": 44, "magnetic_order": "ferromagnetic"}, "notes_on_the_results": {"notes": ["With 2% less and more volume (steps of 0.02 in ln V), and the shape and atoms relaxed, in the same magnetic order, the pressure changes by +1.28 and −1.17 GPa, which is a bulk modulus of 61.2 GPa. Each 1% of volume changes a by 0.27%, b by 0.20% and c by 0.55%, and the angles too.", "The integral of the spin density's size, which is 0.78 μB per atom, changes by −0.84% when squeezed and by +0.83% when stretched, so d ln m/d ln V is 0.42. The net moment changes by −0.001 and 0.000 μB per formula unit."]}, "run_times": {"this_property": ["r²SCAN relaxation in a fixed cell, 9 runs (10 atoms, 384 k-points, spin-polarised): from 3.1 min (3 steps) to 18 min (6 steps) on 16 vCPUs, summing to 71 min."]}}